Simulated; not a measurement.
{"formula": "Nd(ClO4)3", "space_group": "P6_3/m", "property": "orbital make-up of the electronic states", "method": {"name": "r²SCAN, with Löwdin's projections of the states", "program": "our DFT code", "known_error": "In our tests on 61 crystals, our DFT code and VASP agreed within 0.05 eV on a centre and 1 point on a share nine times in ten, but another choice of orbitals often changes a share by 10 to 60% of itself, and typically moves a centre by 0.1 eV, or by 0.3 for an early metal's d and 0.7 for a metal's p."}, "notes": ["Our DFT code projects the states on free atoms' orbitals, made orthogonal by Löwdin's method, and our own script averages over energy, so counts and shares are approximate.", "A shell's centre is the mean energy of the middle 80% of its filled states, over all its element's atoms, and its marks are the means around their 10% and 90% points. Its count includes its share of the bonds, so a formally empty shell has one too.", "What a shell has below the lowest energy that is counted, as in the 2s bands of N, O and F, is left out, so its count can be short.", "Energies are from the valence-band top, and states are counted down to −12 eV. A shell may have gaps between its marks, so its centre is a mean and needn't be a level. Weight in a distant band can pull a mark far out, and the centre too.", "The shares of the highest filled and the lowest empty state are means over any states that are degenerate with them. Those within 0.3 eV can differ, since a flatter band nearby can outweigh that state.", "The rest of the states lies in shells that aren't named, such as most elements' outer s, or in no orbital, as between the atoms. Most metals' empty p shells aren't projected on, so their neighbours' counts and shares take in part of that weight.", "The d shell of Nd is wide enough to take in part of the neighbours' states, so its weight in the filled states can be too high.", "The remaining notes are on the crystal's structure and ground state.", "Nd is calculated as trivalent, with its 4f electrons held in the core, so their moment and levels are left out. Its PAW file is pslibrary's, regenerated with an added f projector that was set by agreement with VASP.", "The gap in r²SCAN is usually too narrow, but the 4f levels that are left out, above all Pr's and Tb's, can really lie inside a wide gap, and make the real one narrower still."], "caution": "The crystal's structure or ground state is in some doubt; see the notes after the results.", "values": {"filled_shells": {"Nd 5d": {"electrons_per_atom": 1.1, "centre_eV": -5.22, "lower_mark_eV": -10.0, "upper_mark_eV": -0.8}, "Cl 3p": {"electrons_per_atom": 1.4, "centre_eV": -7.34, "lower_mark_eV": -7.9, "upper_mark_eV": -5.0}, "O 2p": {"electrons_per_atom": 4.7, "centre_eV": -2.74, "lower_mark_eV": -7.5, "upper_mark_eV": -0.2}}, "shares_within_0.3_eV_of_the_valence_band_top_percent": {"O 2p": 99, "the rest": 1}, "shares_within_0.3_eV_of_the_conduction_band_bottom_percent": {"Nd 5d": 62, "O 2p": 12, "Cl 3p": 8, "the rest": 19}, "shares_of_the_highest_filled_state_percent": {"O 2p": 99, "the rest": 1}, "shares_of_the_lowest_empty_state_percent": {"Nd 5d": 62, "Cl 3p": 10, "O 2p": 10, "the rest": 18}}, "structure": {"cell": {"a": 9.337, "c": 5.843}, "sites": [["Nd", "2c", "1/3", "2/3", 0.25], ["Cl", "6h", 0.3858, 0.0935, 0.25], ["O", "6h", 0.0253, 0.469, 0.25], ["O", "6h", 0.2122, 0.0165, 0.25], ["O", "12i", 0.1992, 0.7447, 0.5495]], "relaxed_in": "r²SCAN", "starting_structure": "a measured one from the Crystallography Open Database"}, "ground_state": {"method": "r²SCAN", "program": "our DFT code", "energy_above_hull_meV_per_atom": 106, "magnetic_order_without_4f_moments": "none"}, "notes_on_the_results": {"notes": ["The remaining notes are on the crystal's structure and ground state.", "Learned potentials relaxed some other structures of this formula and put them higher, and DFT didn't calculate them, so one may still be lower."]}, "run_times": {"this_property": ["Our DFT code, r²SCAN single point with density of states (32 atoms, 45 k-points, 490-point k-mesh for the density of states): 33 s on 16 vCPUs (AMD EPYC)."]}}